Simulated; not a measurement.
{"formula": "KAgCO3", "space_group": "Ibca", "property": "spin–orbit splittings at the band edges", "method": {"name": "r²SCAN with spin–orbit coupling", "program": "dft", "known_error": "In our tests on 11 semiconductors with no atom heavier than tellurium, r²SCAN's split-off energies were typically 5% under the measured ones (in Carrier and Wei, arXiv:cond-mat/0403409), while its gaps are usually too narrow, and its spin splittings have had only one test against measurement (Sakano et al., arXiv:1205.3005)."}, "notes": ["The bands, and so the gap, were made self-consistent with spin–orbit coupling, with no atom moved.", "The crystal has an inversion, which with time reversal keeps every level twofold, so no band's spins are split.", "Coordinates of k are in the reciprocal axes of the conventional cell.", "The remaining notes are on the crystal's structure and ground state.", "r²SCAN puts Cu's and Ag's filled d levels too high, so such a compound's gap is typically 0.8 to 1.5 eV too narrow, and can close."], "values": {"r²SCAN_gap_without_the_coupling_eV": 2.68, "r²SCAN_gap_with_the_coupling_eV": 2.67, "valence_top_at": "near k = (0.33, 0, 0)", "conduction_bottom_at": "Γ", "valence_spin_splitting_meV": 0, "valence_spin_splitting_coefficient_α_eV_Å": 0, "conduction_spin_splitting_meV": 0, "conduction_spin_splitting_coefficient_α_eV_Å": 0}, "structure": {"cell": {"a": 5.686, "b": 5.882, "c": 20.579}, "sites": [["K", "8e", 0, 0.25, 0.1807], ["Ag", "8d", 0.25, 0.1351, 0], ["C", "8e", 0, 0.25, 0.3727], ["O", "8e", 0, 0.25, 0.3108], ["O", "16f", 0.1431, 0.115, 0.9028]], "relaxed_in": "r²SCAN", "starting_structure": "a measured one from the Crystallography Open Database"}, "ground_state": {"method": "r²SCAN", "program": "dft", "energy_above_hull_meV_per_atom": 0, "magnetic_order": "none"}, "notes_on_the_results": {"notes": ["Without the coupling, neither edge is a threefold level that lies clear of the other bands, so no split-off energy is given."]}, "run_times": {"this_property": ["r²SCAN+SOC single point with band energies (24 atoms, 32 k-points, with a search for the band edges over many further k-points): 28 s on 16 vCPUs (AMD EPYC)."]}}